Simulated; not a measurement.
{"formula": "Ca2PdO4", "space_group": "Pbam", "property": "lattice thermal conductivity", "of": {"temperature_K": 300}, "method": {"name": "the phonons' Boltzmann equation with three-phonon, four-phonon and isotope scattering, and wave-like tunnelling between branches, on forces from r²SCAN", "program": "The DFT code, phono3py 4.13 and FourPhonon 1.3, with our own scripts for the force constants", "known_error": "In our test of r²SCAN near 300 K on 44 crystals that are bonded in three dimensions, it lay typically 13% above single crystals' measured values and 50% above polycrystals', and one in ten was off by a factor of 2."}, "notes": ["The conductivity is a mean over directions, for the perfect lattice as it is at 0 K, whether or not that survives to this temperature.", "The force constants were fitted to the forces in 100 randomly displaced supercells, with Born charges found by perturbation theory with r²SCAN.", "The strongest bonds set the cubic forces' share, which says little of a loosely held atom.", "The carriers' medians are weighted by the heat that each mode carries, and that of the free path needn't be the product of the other two. These medians follow whichever modes still carry the heat, so more scattering can raise them.", "The carriers' speed along a direction is only its part that way, and the figures that name no direction are of the mean.", "Branches are counted from the lowest at each wavevector.", "The phonons' mesh has 525 wavevectors, and a listed mode's share of the heat is that of all its equivalent wavevectors together. The modes nearest Γ also stand for the longer waves that the mesh misses, so their shares, and those of the lowest frequencies, depend on the mesh.", "Tunnelling between branches is in the conductivity, and is left out of the shares of the heat and of the medians.", "The crystal is taken as perfectly ordered, and any mixing of its elements on one kind of site, as in a solid solution, would usually lower the conductivity, and greatly if their masses differ widely.", "An element's sites are numbered in the order in which the structure lists them.", "Wavevectors q are in the reciprocal axes of the conventional cell."], "caution": "The crystal's structure or ground state is in some doubt; see the notes after the results.", "structure": {"cell": {"a": 5.756, "b": 9.422, "c": 3.204}, "sites": [["Ca", "4g", 0.0825, 0.3151, 0], ["Pd", "2b", 0, 0, 0.5], ["O", "4g", 0.213, 0.0488, 0], ["O", "4h", 0.1334, 0.8029, 0.5]], "relaxed_in": "r²SCAN", "starting_structure": "a calculated one from the Open Quantum Materials Database"}, "values": {"conductivity_W_per_m_K": 16, "conductivity_by_axis_W_per_m_K": {"a": 8.0, "b": 12, "c": 27}, "isotopically_pure_conductivity_W_per_m_K": 16, "conductivity_in_100_nm_grains_W_per_m_K": 9.7, "conductivity_by_axis_within_one_100_nm_grain_W_per_m_K": {"a": 5.8, "b": 5.7, "c": 17}, "frequency_below_which_heat_is_carried_in_100_nm_grains_cm-1": {"50%": 139, "90%": 324}, "percent_of_heat_by_the_lowest_three_branches_in_100_nm_grains": 40, "lattice_thermal_diffusivity_mm2_per_s": 6.0, "isochoric_heat_capacity_MJ_per_m3_K": 2.61, "heat_carriers": {"median_free_path_nm": 38, "median_speed_km_per_s": 3.6, "median_lifetime_ps": 9.6, "percent_of_heat_capacity_that_carries_half_the_heat": 1.4}, "heat_carriers_along_the_best_direction": {"median_speed_km_per_s": 3.2, "median_lifetime_ps": 7.1, "percent_of_heat_capacity_that_carries_half_the_heat": 1.6}, "heat_carriers_along_the_worst_direction": {"median_speed_km_per_s": 2.3, "median_lifetime_ps": 7.5, "percent_of_heat_capacity_that_carries_half_the_heat": 1.2}, "frequency_below_which_heat_is_carried_cm-1": {"50%": 90, "90%": 273}, "percent_of_heat_by_frequency_cm-1": {"0 to 50": 22, "50 to 100": 31, "100 to 150": 17, "150 to 200": 11, "200 to 250": 8, "250 to 300": 5, "300 to 350": 2, "350 to 400": 0, "over 400": 5}, "percent_of_heat_by_branch": {"1": 20, "2": 20, "3": 19, "4": 6, "5": 6, "6": 3, "7 to 42": 26}, "modes_that_carry_the_most_heat": [{"branch": 1, "at": "q = (0, 0, 1/15)", "equivalent_wavevectors": 2, "frequency_cm-1": 26, "speed_km_per_s": 3.7, "lifetime_ps": 440, "percent_of_heat": 6.3}, {"branch": 2, "at": "q = (0, 1/5, 0)", "equivalent_wavevectors": 2, "frequency_cm-1": 26, "speed_km_per_s": 3.7, "lifetime_ps": 420, "percent_of_heat": 6.0}, {"branch": 3, "at": "q = (0, 0, 1/15)", "equivalent_wavevectors": 2, "frequency_cm-1": 52, "speed_km_per_s": 7.5, "lifetime_ps": 74, "percent_of_heat": 4.2}, {"branch": 3, "at": "q = (0, 1/5, 1/15)", "equivalent_wavevectors": 4, "frequency_cm-1": 67, "speed_km_per_s": 6.8, "lifetime_ps": 44, "percent_of_heat": 3.7}, {"branch": 2, "at": "q = (1/7, 1/5, 1/15)", "equivalent_wavevectors": 8, "frequency_cm-1": 54, "speed_km_per_s": 4.2, "lifetime_ps": 27, "percent_of_heat": 1.6}, {"branch": 3, "at": "q = (0, 1/5, 0)", "equivalent_wavevectors": 2, "frequency_cm-1": 44, "speed_km_per_s": 6.1, "lifetime_ps": 40, "percent_of_heat": 1.6}, {"branch": 1, "at": "q = (0, 1/5, 1/15)", "equivalent_wavevectors": 4, "frequency_cm-1": 38, "speed_km_per_s": 3.7, "lifetime_ps": 52, "percent_of_heat": 1.3}, {"branch": 3, "at": "q = (1/7, 1/5, 1/15)", "equivalent_wavevectors": 8, "frequency_cm-1": 82, "speed_km_per_s": 5.8, "lifetime_ps": 10, "percent_of_heat": 1.2}], "heat_capacity_weighted_anharmonic_linewidth_percent_of_frequency": 1.1, "cubic_forces_at_classical_thermal_displacements_percent_of_harmonic": 15, "four_phonon_percent_of_heat_carrying_phonons_scattering": 6, "tunnelling_percent_of_conductivity": 2}, "ground_state": {"method": "r²SCAN", "program": "dft", "energy_above_hull_meV_per_atom": 0, "magnetic_order": "none"}, "notes_on_the_results": {"notes": ["The conductivity would be 7% higher without four-phonon scattering, and 3% lower in the relaxation-time approximation.", "Our own correction for the longest sound waves, which phono3py's mesh samples poorly, gives 13% of the conductivity.", "The grains' walls are taken to scatter every phonon. The conductivity in grains includes 0.31 W/(m K) of tunnelling, which was calculated again with the walls' scattering added to the modes' widths. The values by axis within one grain include tunnelling.", "By the fitted force constants, the lowest optical mode at Γ is 115 cm⁻¹, moving the atoms mostly along a, with 73% of its kinetic energy on Ca and 27% on O (24% on O2); and the lowest mode of the waves that double the cell, at q = (0, 1/2, 0), is 63 cm⁻¹, moving the atoms mostly along a, with 39% of its kinetic energy on Pd, 35% on Ca and 26% on O (14% on O2 and 12% on O1). A mode can be low because its atoms are heavy, so these shares needn't show which atom is held most loosely.", "A separate calculation of its harmonic spectrum, by frozen waves, found no imaginary mode at its own wavevectors.", "The remaining notes are on the crystal's structure and ground state.", "In our tests on compounds of Rh, Ir, Pd, Pt or Au with oxygen or a halogen, so narrow a gap in r²SCAN was typically 45 to 65% narrower than HSE06's, which may itself be too wide."]}, "run_times": {"this_property": ["Drawing of randomly displaced supercells: 2 s on 4 vCPUs (Intel Xeon).", "r²SCAN single point, 86 runs: from 9 s (56 atoms, 2×2×2 k-mesh) to 26 s (70 atoms, 12 k-points) on 16 vCPUs, summing to 20 min.", "r²SCAN single point, 18 runs (42 atoms): from 17 s (10 k-points) to 28 s (12 k-points) on 4 vCPUs (AMD EPYC), summing to 6.9 min.", "r²SCAN DFPT permittivity and Born charges with their ground state (14 atoms, 120 k-points, further k-points of its own for the field's response): 25 s on 16 vCPUs (AMD EPYC).", "phono3py and FourPhonon, phonon Boltzmann transport with three-phonon scattering and randomly sampled four-phonon processes, after a fit of force constants to given forces (14 atoms, 525 three-phonon q-points): 3.2 min on 16 vCPUs (Intel Xeon).", "Together these used 6.8 vCPU-hours."]}}